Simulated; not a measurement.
{"material": "amorphous Zr₀.₆Ge₀.₄O₂ on Si", "family": "amorphous insulators on silicon, germanium and other cubic channels", "design": {"channel": "Si", "host": "Zr", "guest": "Ge", "share": 0.4, "nitrogen": 0}, "what": "one periodic stack of amorphous Zr₀.₆Ge₀.₄O₂ and Si(001), with two interfaces", "formula": "Zr24Ge16O96Si88", "method": "A stack is periodic, with two abrupt interfaces on Si(001), and has no native oxide, interlayer, hydrogen or fixed charge. The insulator has just enough extra anions to take the electrons of the faces' cut bonds. The insulator was melted and quenched between the faces by the learned potential PET-MAD, with every mass set to 25 u, under restraints that keep the channel whole, its back bonds free of anions, the anions apart and the film unpolarised. Then r²SCAN relaxed it for up to about eight steps at one k-point, with the channel's inner planes held, and lined up the two sides by the potentials at their atoms. The insulator's edges are medians over 6 cells of the glass alone, which PET-MAD quenched and r²SCAN relaxed. They are from PBE0 with 1/ε∞ of exact exchange, in one snapshot of PET-MAD's zero-point and 300 K vibrations. The channel's edges are HSE06's at r²SCAN's lattice, with the valence edge raised as spin–orbit coupling raises r²SCAN's. The code is our DFT code, but for the channel's lattice and spin–orbit shift and the glass's ε∞, which are VASP's.", "check_against_measurements": {"summary": "This method failed its check, against internal photoemission from one group on 12 channels and photoemission from seven groups on silicon. Between channels, a change in the insulator's conduction edge over the channel's valence edge was 0.68 eV off (root mean square), where 0.5 was allowed and predicting no change gives 0.70. A change of insulator was 0.69 eV off for electrons, against 0.64, and 0.87 for holes, against 0.92. Without silica, both were about twice as far off as predicting no change. Against internal photoemission, the conduction edges of insulators other than silica lay 0.5 eV too low on silicon, on average, and 0.5 eV too high on germanium. Barriers for holes were 0.7 eV too high on average, and Al₂O₃'s and HfO₂'s on silicon 0.9 to 2.3 eV too high. Nine of the alloy channels weren't compared, SiGe among them. The channel's gap, which the barrier for electrons subtracts, is unchecked, as are the density, the permittivity and the bonds.", "properties": {}}, "caveats": ["The potential feels no long-range field, and it sets where the ions near the interface end up, and so the interface's dipole. Melting eight pairs again in r²SCAN moved their mean barriers by up to 0.7 eV, and the standard errors leave that out.", "A stack has a gap if r²SCAN gives it over 0.3 eV at its one k-point. The others are averaged in, and the mean is unsound if they are the majority.", "By our own rule, a cell is partly crystallised if its cations' strongest Bragg peak is over half a perfect crystal's. Glassy ones have 0.15 to 0.4 of it, and some lie between.", "The hybrid's gaps of these glasses can miss those of real films by about 2 eV either way. Silica's is 9.9 eV against a measured 8.9 (Afanas'ev and Stesmans, 2000)."], "why_null": "On silicon, melts by this potential put the conduction edges of Al₂O₃, AlN and ZrO₂ 0.9 to 1.7 eV below those from internal photoemission, so such melts' barriers are left null where the cations are mostly Al or mostly Zr.", "against_photoemission": "This very pair wasn't compared. In the check's ZrO₂ on Si, the insulator's conduction edge over the channel's valence edge is 0.57 eV below the median of 3 series of measurements (whose values span 1.0 eV), and the barrier for holes is 0.30 eV above the median of 3 series of measurements (whose values span 0.6 eV). This design may miss by another amount.", "this_stack": {"electron_barrier_ev": null, "hole_barrier_ev": null, "r2scan_gap_at_one_k_point_ev": 0.929}, "mean_of_all_stacks": {"electron_barrier_ev": null, "hole_barrier_ev": null, "percent_with_a_gap": 60.0}, "partly_crystallised": false, "strongest_bragg_peak_of_the_cations": 0.235, "mean_atom_of_the_channel_faces": {"bonds_to_insulator_anions": 2.188, "bonds_to_insulator_cations": 0.0, "bonds_along_the_face": 0.0, "share_with_under_four_bonds": 0.0}, "largest_force_left_ev_angstrom": 0.084, "quench_ps": 13.8, "structure_from_learned_potential": {"lattice_angstrom": [[10.88, 0.0, 0.0], [0.0, 10.88, 0.0], [0.0, 0.0, 34.3]], "sites_fractional": [["Si", 0.0082, 0.0179, 0.3917], ["Si", 0.2141, 0.2236, 0.3959], ["Si", 0.9858, 0.4722, 0.3921], ["Si", 0.2555, 0.7933, 0.4091], ["Si", 0.4891, 0.9639, 0.3974], ["Si", 0.7763, 0.2668, 0.395], ["Si", 0.5038, 0.5206, 0.3914], ["Si", 0.7139, 0.7233, 0.3999], ["Si", 0.1272, 0.3696, 0.3533], ["Si", 0.3748, 0.1181, 0.362], ["Si", 0.1283, 0.8711, 0.3575], ["Si", 0.3702, 0.6349, 0.3532], ["Si", 0.6233, 0.3726, 0.3585], ["Si", 0.8791, 0.133, 0.3521], ["Si", 0.628, 0.8694, 0.3555], ["Si", 0.8725, 0.6272, 0.3608], ["Si", 0.002, 0.2525, 0.3135], ["Si", 0.2511, 0.9999, 0.3182], ["Si", 0.9984, 0.7486, 0.3189], ["Si", 0.2525, 0.5023, 0.3164], ["Si", 0.4971, 0.2463, 0.3197], ["Si", 0.7509, 0.0001, 0.317], ["Si", 0.5008, 0.7504, 0.3152], ["Si", 0.7494, 0.4999, 0.3187], ["Si", 0.125, 0.125, 0.2775], ["Si", 0.375, 0.375, 0.2775], ["Si", 0.125, 0.625, 0.2775], ["Si", 0.375, 0.875, 0.2775], ["Si", 0.625, 0.125, 0.2775], ["Si", 0.875, 0.375, 0.2775], ["Si", 0.625, 0.625, 0.2775], ["Si", 0.875, 0.875, 0.2775], ["Si", 0.0, 0.0, 0.2379], ["Si", 0.25, 0.25, 0.2379], ["Si", 0.0, 0.5, 0.2379], ["Si", 0.25, 0.75, 0.2379], ["Si", 0.5, 0.0, 0.2379], ["Si", 0.75, 0.25, 0.2379], ["Si", 0.5, 0.5, 0.2379], ["Si", 0.75, 0.75, 0.2379], ["Si", 0.125, 0.375, 0.1982], ["Si", 0.375, 0.125, 0.1982], ["Si", 0.125, 0.875, 0.1982], ["Si", 0.375, 0.625, 0.1982], ["Si", 0.625, 0.375, 0.1982], ["Si", 0.875, 0.125, 0.1982], ["Si", 0.625, 0.875, 0.1982], ["Si", 0.875, 0.625, 0.1982], ["Si", 0.0, 0.25, 0.1586], ["Si", 0.25, 0.0, 0.1586], ["Si", 0.0, 0.75, 0.1586], ["Si", 0.25, 0.5, 0.1586], ["Si", 0.5, 0.25, 0.1586], ["Si", 0.75, 0.0, 0.1586], ["Si", 0.5, 0.75, 0.1586], ["Si", 0.75, 0.5, 0.1586], ["Si", 0.125, 0.125, 0.1189], ["Si", 0.375, 0.375, 0.1189], ["Si", 0.125, 0.625, 0.1189], ["Si", 0.375, 0.875, 0.1189], ["Si", 0.625, 0.125, 0.1189], ["Si", 0.875, 0.375, 0.1189], ["Si", 0.625, 0.625, 0.1189], ["Si", 0.875, 0.875, 0.1189], ["Si", 0.9989, 0.0064, 0.0787], ["Si", 0.2504, 0.2556, 0.0776], ["Si", 0.9992, 0.5037, 0.0764], ["Si", 0.245, 0.7561, 0.0784], ["Si", 0.4973, 0.0059, 0.0776], ["Si", 0.7479, 0.2489, 0.0789], ["Si", 0.5062, 0.4966, 0.0801], ["Si", 0.7471, 0.7564, 0.0795], ["Si", 0.1398, 0.3935, 0.0359], ["Si", 0.3778, 0.1348, 0.0363], ["Si", 0.1288, 0.8942, 0.0377], ["Si", 0.3777, 0.6242, 0.0447], ["Si", 0.6289, 0.3716, 0.0368], ["Si", 0.8673, 0.1257, 0.0372], ["Si", 0.6285, 0.8864, 0.0385], ["Si", 0.8794, 0.6451, 0.0389], ["Si", 0.0544, 0.2673, 0.9891], ["Si", 0.2307, 0.0381, 0.9963], ["Si", 0.9838, 0.7906, 0.0007], ["Si", 0.292, 0.4995, 0.9961], ["Si", 0.4853, 0.2793, 0.996], ["Si", 0.7709, 0.9856, 0.9955], ["Si", 0.5146, 0.7338, 0.0086], ["Si", 0.7477, 0.572, 0.9902], ["Zr", 0.6853, 0.377, 0.7995], ["Zr", 0.7481, 0.5991, 0.7246], ["Ge", 0.2309, 0.1186, 0.8807], ["O", 0.5552, 0.2221, 0.8008], ["Zr", 0.8586, 0.3149, 0.7214], ["O", 0.3903, 0.0687, 0.6133], ["O", 0.4915, 0.8555, 0.6444], ["O", 0.0364, 0.4869, 0.5185], ["O", 0.2008, 0.551, 0.8131], ["O", 0.9066, 0.1142, 0.7577], ["O", 0.7325, 0.061, 0.957], ["O", 0.8954, 0.1887, 0.6797], ["O", 0.6026, 0.4814, 0.7494], ["Ge", 0.4608, 0.9566, 0.957], ["Ge", 0.4706, 0.431, 0.7244], ["Ge", 0.9196, 0.2105, 0.8522], ["Zr", 0.9267, 0.7131, 0.9148], ["O", 0.7973, 0.9955, 0.5047], ["O", 0.3505, 0.4987, 0.7534], ["O", 0.0133, 0.3333, 0.8675], ["Zr", 0.4665, 0.2539, 0.8533], ["O", 0.452, 0.4214, 0.8233], ["Zr", 0.1223, 0.1825, 0.4813], ["O", 0.4506, 0.9849, 0.7639], ["Zr", 0.6842, 0.524, 0.8921], ["O", 0.2603, 0.7164, 0.878], ["O", 0.4138, 0.5776, 0.5823], ["O", 0.1857, 0.8814, 0.4408], ["Zr", 0.5257, 0.8015, 0.7792], ["O", 0.2601, 0.7731, 0.5136], ["O", 0.4361, 0.7855, 0.9706], ["O", 0.2898, 0.0364, 0.6949], ["O", 0.7914, 0.5924, 0.9452], ["O", 0.7447, 0.1867, 0.4333], ["Ge", 0.0506, 0.1587, 0.7778], ["Zr", 0.7487, 0.0101, 0.4509], ["Zr", 0.1386, 0.7345, 0.8351], ["O", 0.107, 0.1219, 0.4131], ["O", 0.1954, 0.2874, 0.5205], ["O", 0.7265, 0.528, 0.8342], ["O", 0.6118, 0.3421, 0.8773], ["O", 0.9083, 0.9711, 0.4236], ["Zr", 0.3776, 0.6861, 0.9194], ["O", 0.2346, 0.616, 0.6567], ["O", 0.9201, 0.2206, 0.003], ["O", 0.1622, 0.802, 0.7142], ["O", 0.6124, 0.6366, 0.9899], ["O", 0.0455, 0.0218, 0.6408], ["Zr", 0.3869, 0.1536, 0.665], ["O", 0.9973, 0.8725, 0.5769], ["O", 0.2361, 0.8523, 0.6112], ["O", 0.4232, 0.4631, 0.4273], ["O", 0.7304, 0.7759, 0.4458], ["Ge", 0.8444, 0.9656, 0.7561], ["Zr", 0.4075, 0.6935, 0.5389], ["O", 0.8765, 0.3768, 0.41], ["O", 0.8724, 0.8799, 0.7963], ["O", 0.8172, 0.2714, 0.8184], ["O", 0.0043, 0.7704, 0.6501], ["O", 0.4463, 0.8479, 0.5655], ["O", 0.8478, 0.4652, 0.7655], ["O", 0.2001, 0.8422, 0.7957], ["O", 0.9944, 0.5555, 0.8985], ["O", 0.7706, 0.5329, 0.4767], ["Zr", 0.891, 0.8606, 0.5315], ["O", 0.5694, 0.9982, 0.4355], ["O", 0.5379, 0.6651, 0.4971], ["O", 0.7053, 0.2572, 0.7446], ["O", 0.2982, 0.2673, 0.8758], ["O", 0.5739, 0.8908, 0.8292], ["Zr", 0.5609, 0.1317, 0.747], ["Zr", 0.2614, 0.4921, 0.4513], ["O", 0.4316, 0.5234, 0.6846], ["O", 0.3936, 0.7729, 0.7349], ["O", 0.2871, 0.5176, 0.5079], ["Zr", 0.2734, 0.9377, 0.745], ["O", 0.2817, 0.5768, 0.9557], ["O", 0.3728, 0.0622, 0.8486], ["O", 0.2921, 0.9801, 0.9569], ["O", 0.6913, 0.9748, 0.74], ["O", 0.0546, 0.4955, 0.4354], ["O", 0.9609, 0.2593, 0.4807], ["Ge", 0.4978, 0.9708, 0.8652], ["O", 0.0057, 0.7963, 0.4931], ["O", 0.7988, 0.455, 0.691], ["O", 0.4537, 0.2716, 0.72], ["O", 0.4575, 0.8782, 0.9052], ["O", 0.0374, 0.1293, 0.8276], ["O", 0.8458, 0.1334, 0.8884], ["O", 0.8692, 0.8759, 0.9812], ["Ge", 0.9084, 0.038, 0.6666], ["O", 0.1282, 0.0165, 0.5032], ["O", 0.1892, 0.4548, 0.5876], ["Ge", 0.0819, 0.8775, 0.6199], ["O", 0.3939, 0.8517, 0.4068], ["O", 0.5501, 0.0788, 0.6879], ["Ge", 0.9638, 0.4037, 0.9105], ["O", 0.6119, 0.6149, 0.4068], ["Ge", 0.0095, 0.7805, 0.7008], ["O", 0.0368, 0.3113, 0.7596], ["Zr", 0.0411, 0.4981, 0.7766], ["O", 0.2301, 0.2928, 0.4391], ["Ge", 0.1781, 0.4374, 0.5392], ["Zr", 0.2795, 0.6378, 0.7108], ["O", 0.9893, 0.7952, 0.8671], ["Zr", 0.8173, 0.7176, 0.8235], ["O", 0.8044, 0.373, 0.915], ["Ge", 0.6931, 0.6703, 0.4878], ["O", 0.3443, 0.3183, 0.644], ["O", 0.5181, 0.5879, 0.9019], ["O", 0.0383, 0.7325, 0.9609], ["O", 0.0471, 0.3456, 0.9491], ["O", 0.9318, 0.9307, 0.7104], ["Zr", 0.6972, 0.1995, 0.9187], ["O", 0.665, 0.7388, 0.6979], ["O", 0.1355, 0.144, 0.9805], ["O", 0.7666, 0.7317, 0.5283], ["O", 0.1775, 0.0858, 0.762], ["O", 0.3793, 0.3812, 0.9855], ["O", 0.5581, 0.2485, 0.9562], ["Zr", 0.9263, 0.4378, 0.4772], ["Ge", 0.3893, 0.9101, 0.6089], ["Zr", 0.6288, 0.9058, 0.6772], ["O", 0.6919, 0.7113, 0.778], ["O", 0.7773, 0.9683, 0.6481], ["O", 0.5761, 0.1049, 0.8824], ["Zr", 0.3279, 0.4922, 0.6269], ["O", 0.9135, 0.6861, 0.7262], ["O", 0.4337, 0.6768, 0.8091], ["O", 0.7645, 0.7058, 0.8801], ["O", 0.1233, 0.5563, 0.732], ["O", 0.2506, 0.656, 0.4283], ["Ge", 0.3613, 0.536, 0.8046], ["O", 0.9788, 0.6392, 0.8097], ["O", 0.7223, 0.43, 0.0026], ["Ge", 0.1528, 0.8608, 0.4905]]}, "structure_after_r2scan": {"lattice_angstrom": [[10.88, 0.0, 0.0], [0.0, 10.88, 0.0], [0.0, 0.0, 34.3]], "sites_fractional": [["Si", 0.0033, 0.0154, 0.3914], ["Si", 0.2114, 0.2209, 0.397], ["Si", 0.9834, 0.4697, 0.3926], ["Si", 0.2602, 0.7811, 0.4062], ["Si", 0.4873, 0.9619, 0.3986], ["Si", 0.7713, 0.2664, 0.3949], ["Si", 0.4996, 0.5194, 0.3915], ["Si", 0.7095, 0.7186, 0.4001], ["Si", 0.1267, 0.3687, 0.3539], ["Si", 0.3724, 0.116, 0.363], ["Si", 0.1246, 0.8699, 0.3589], ["Si", 0.3643, 0.6398, 0.3555], ["Si", 0.6194, 0.3723, 0.3588], ["Si", 0.8755, 0.1331, 0.3524], ["Si", 0.6255, 0.8685, 0.3561], ["Si", 0.8706, 0.6255, 0.3613], ["Si", 0.0008, 0.2512, 0.3137], ["Si", 0.2483, 0.9977, 0.3188], ["Si", 0.9975, 0.7479, 0.319], ["Si", 0.2538, 0.5028, 0.3168], ["Si", 0.4952, 0.2443, 0.3196], ["Si", 0.7492, 0.9982, 0.317], ["Si", 0.4987, 0.7476, 0.3156], ["Si", 0.7481, 0.498, 0.3187], ["Si", 0.125, 0.125, 0.2775], ["Si", 0.375, 0.375, 0.2775], ["Si", 0.125, 0.625, 0.2775], ["Si", 0.375, 0.875, 0.2775], ["Si", 0.625, 0.125, 0.2775], ["Si", 0.875, 0.375, 0.2775], ["Si", 0.625, 0.625, 0.2775], ["Si", 0.875, 0.875, 0.2775], ["Si", 0.0, 0.0, 0.2379], ["Si", 0.25, 0.25, 0.2379], ["Si", 0.0, 0.5, 0.2379], ["Si", 0.25, 0.75, 0.2379], ["Si", 0.5, 0.0, 0.2379], ["Si", 0.75, 0.25, 0.2379], ["Si", 0.5, 0.5, 0.2379], ["Si", 0.75, 0.75, 0.2379], ["Si", 0.125, 0.375, 0.1982], ["Si", 0.375, 0.125, 0.1982], ["Si", 0.125, 0.875, 0.1982], ["Si", 0.375, 0.625, 0.1982], ["Si", 0.625, 0.375, 0.1982], ["Si", 0.875, 0.125, 0.1982], ["Si", 0.625, 0.875, 0.1982], ["Si", 0.875, 0.625, 0.1982], ["Si", 0.0, 0.25, 0.1586], ["Si", 0.25, 0.0, 0.1586], ["Si", 0.0, 0.75, 0.1586], ["Si", 0.25, 0.5, 0.1586], ["Si", 0.5, 0.25, 0.1586], ["Si", 0.75, 0.0, 0.1586], ["Si", 0.5, 0.75, 0.1586], ["Si", 0.75, 0.5, 0.1586], ["Si", 0.125, 0.125, 0.1189], ["Si", 0.375, 0.375, 0.1189], ["Si", 0.125, 0.625, 0.1189], ["Si", 0.375, 0.875, 0.1189], ["Si", 0.625, 0.125, 0.1189], ["Si", 0.875, 0.375, 0.1189], ["Si", 0.625, 0.625, 0.1189], ["Si", 0.875, 0.875, 0.1189], ["Si", 0.0004, 0.0035, 0.0791], ["Si", 0.2525, 0.2524, 0.0782], ["Si", 0.0, 0.5012, 0.0775], ["Si", 0.2454, 0.7547, 0.0787], ["Si", 0.4963, 0.0042, 0.078], ["Si", 0.748, 0.2474, 0.0804], ["Si", 0.506, 0.4956, 0.08], ["Si", 0.7463, 0.7544, 0.0798], ["Si", 0.1383, 0.3873, 0.038], ["Si", 0.3757, 0.1286, 0.0361], ["Si", 0.1265, 0.8874, 0.0374], ["Si", 0.3737, 0.6207, 0.0447], ["Si", 0.624, 0.3621, 0.0387], ["Si", 0.8634, 0.1191, 0.0404], ["Si", 0.6198, 0.8782, 0.0391], ["Si", 0.8774, 0.6381, 0.0403], ["Si", 0.0503, 0.2597, 0.9928], ["Si", 0.2279, 0.0316, 0.997], ["Si", 0.9777, 0.7831, 0.0019], ["Si", 0.2875, 0.491, 0.9983], ["Si", 0.4828, 0.2725, 0.9964], ["Si", 0.7646, 0.9788, 0.0002], ["Si", 0.5101, 0.7256, 0.0076], ["Si", 0.7447, 0.5592, 0.9931], ["Zr", 0.6763, 0.3439, 0.8057], ["Zr", 0.72, 0.5661, 0.73], ["Ge", 0.2204, 0.0751, 0.8852], ["O", 0.5306, 0.2042, 0.8026], ["Zr", 0.8346, 0.2829, 0.7228], ["O", 0.379, 0.0329, 0.6154], ["O", 0.4641, 0.8195, 0.6496], ["O", 0.0305, 0.4605, 0.5188], ["O", 0.1707, 0.5384, 0.8074], ["O", 0.8942, 0.0885, 0.7588], ["O", 0.7236, 0.0522, 0.9613], ["O", 0.8589, 0.1507, 0.6821], ["O", 0.5783, 0.4492, 0.7554], ["Ge", 0.4514, 0.9402, 0.952], ["Ge", 0.4533, 0.3999, 0.7263], ["Ge", 0.9143, 0.1748, 0.8555], ["Zr", 0.9151, 0.6825, 0.9161], ["O", 0.7996, 0.9923, 0.5037], ["O", 0.3274, 0.4649, 0.7533], ["O", 0.0122, 0.2819, 0.8779], ["Zr", 0.4394, 0.2333, 0.8563], ["O", 0.3734, 0.3863, 0.8312], ["Zr", 0.1117, 0.1559, 0.4801], ["O", 0.4343, 0.952, 0.7637], ["Zr", 0.6712, 0.4995, 0.8942], ["O", 0.2404, 0.6832, 0.8767], ["O", 0.4118, 0.5462, 0.5814], ["O", 0.1911, 0.8757, 0.4397], ["Zr", 0.513, 0.7658, 0.7761], ["O", 0.2588, 0.7587, 0.5136], ["O", 0.4353, 0.7704, 0.9678], ["O", 0.2733, 0.0085, 0.6956], ["O", 0.786, 0.5667, 0.9474], ["O", 0.7398, 0.1903, 0.4343], ["Ge", 0.0379, 0.1401, 0.7775], ["Zr", 0.7463, 0.0126, 0.4507], ["Zr", 0.1178, 0.712, 0.8344], ["O", 0.1043, 0.1168, 0.4131], ["O", 0.1867, 0.2553, 0.5211], ["O", 0.7178, 0.5027, 0.8371], ["O", 0.5989, 0.3223, 0.8705], ["O", 0.9077, 0.97, 0.425], ["Zr", 0.3632, 0.665, 0.9183], ["O", 0.2335, 0.5909, 0.6535], ["O", 0.9168, 0.2083, 0.0051], ["O", 0.1413, 0.7725, 0.7156], ["O", 0.6112, 0.6264, 0.9922], ["O", 0.0193, 0.9871, 0.6446], ["Zr", 0.3729, 0.1235, 0.6655], ["O", 0.9809, 0.8473, 0.5778], ["O", 0.2152, 0.826, 0.6159], ["O", 0.4173, 0.4597, 0.4271], ["O", 0.7296, 0.7696, 0.4462], ["Ge", 0.8278, 0.9416, 0.7587], ["Zr", 0.4002, 0.6645, 0.5369], ["O", 0.8731, 0.3748, 0.4105], ["O", 0.8528, 0.8581, 0.7995], ["O", 0.8149, 0.2471, 0.8227], ["O", 0.9838, 0.7367, 0.6518], ["O", 0.4324, 0.8103, 0.5698], ["O", 0.8227, 0.4372, 0.767], ["O", 0.181, 0.8253, 0.7966], ["O", 0.9719, 0.5234, 0.8963], ["O", 0.7697, 0.5243, 0.4786], ["Zr", 0.9019, 0.8551, 0.5261], ["O", 0.5664, 0.9984, 0.437], ["O", 0.5404, 0.6519, 0.4994], ["O", 0.6899, 0.225, 0.7499], ["O", 0.3008, 0.2137, 0.8942], ["O", 0.5573, 0.8611, 0.827], ["Zr", 0.541, 0.1051, 0.7508], ["Zr", 0.2547, 0.484, 0.4505], ["O", 0.4237, 0.4941, 0.6864], ["O", 0.3686, 0.7435, 0.7361], ["O", 0.2806, 0.4961, 0.5089], ["Zr", 0.254, 0.9108, 0.7457], ["O", 0.2696, 0.5668, 0.9576], ["O", 0.3557, 0.0424, 0.846], ["O", 0.2837, 0.9685, 0.9573], ["O", 0.6745, 0.9532, 0.7439], ["O", 0.0501, 0.4882, 0.4365], ["O", 0.9578, 0.2413, 0.4803], ["Ge", 0.4811, 0.9489, 0.8613], ["O", 0.008, 0.7612, 0.4905], ["O", 0.7631, 0.4241, 0.6947], ["O", 0.4369, 0.2411, 0.7222], ["O", 0.4312, 0.8584, 0.901], ["O", 0.03, 0.1059, 0.8272], ["O", 0.8296, 0.0954, 0.8889], ["O", 0.8643, 0.8728, 0.9858], ["Ge", 0.8811, 0.0002, 0.6692], ["O", 0.0968, 0.9861, 0.5038], ["O", 0.1852, 0.4223, 0.5867], ["Ge", 0.0592, 0.8465, 0.6211], ["O", 0.3963, 0.8489, 0.4097], ["O", 0.5328, 0.0494, 0.6907], ["Ge", 0.9487, 0.3751, 0.9138], ["O", 0.6072, 0.6117, 0.4092], ["Ge", 0.99, 0.745, 0.7023], ["O", 0.0143, 0.2928, 0.7593], ["Zr", 0.0132, 0.4887, 0.7702], ["O", 0.225, 0.2837, 0.4411], ["Ge", 0.1718, 0.4072, 0.5376], ["Zr", 0.2663, 0.6083, 0.7082], ["O", 0.9685, 0.7659, 0.8671], ["Zr", 0.8004, 0.6955, 0.8273], ["O", 0.7881, 0.3426, 0.9157], ["Ge", 0.6948, 0.6644, 0.4874], ["O", 0.3396, 0.2897, 0.6447], ["O", 0.5045, 0.5611, 0.9045], ["O", 0.0229, 0.7217, 0.9611], ["O", 0.0302, 0.352, 0.9561], ["O", 0.9105, 0.8947, 0.7135], ["Zr", 0.6833, 0.1693, 0.919], ["O", 0.6175, 0.7182, 0.7136], ["O", 0.1346, 0.1405, 0.9814], ["O", 0.7689, 0.7346, 0.5263], ["O", 0.1652, 0.0682, 0.7613], ["O", 0.3792, 0.3775, 0.9869], ["O", 0.5516, 0.2414, 0.9554], ["Zr", 0.9199, 0.4215, 0.4762], ["Ge", 0.37, 0.874, 0.6113], ["Zr", 0.5988, 0.8756, 0.6821], ["O", 0.6792, 0.6745, 0.7829], ["O", 0.7511, 0.9231, 0.6532], ["O", 0.5606, 0.0783, 0.8819], ["Zr", 0.3224, 0.4621, 0.624], ["O", 0.8956, 0.6453, 0.7281], ["O", 0.4218, 0.6393, 0.8077], ["O", 0.7466, 0.6803, 0.8839], ["O", 0.1065, 0.5285, 0.7249], ["O", 0.2426, 0.652, 0.432], ["Ge", 0.3305, 0.5096, 0.8036], ["O", 0.9571, 0.6181, 0.8084], ["O", 0.7207, 0.4178, 0.0054], ["Ge", 0.1501, 0.8368, 0.4869]]}, "definitions": "The barrier for holes is the channel's valence edge less the insulator's, and that for electrons is the insulator's conduction edge less the channel's. By our own rule, the glass's valence edge passes over one filled level for every 20 anions, which in oxides usually puts it 0.2 to 0.7 eV under the highest, and with nitrogen can put it further. Its conduction edge passes over up to as many empty levels that are spread over fewer than ten atoms.", "run_times": ["r²SCAN and HSE06 on the channel's crystal in our DFT code (8 atoms): 26 s on 16 vCPUs (Intel Xeon).", "melt, quench and vibrations of the glass with PET-MAD, 6 runs (105 atoms): 1,960 to 2,184 s each on 4 vCPUs (AMD EPYC).", "r²SCAN relaxation of the glass in our DFT code, 6 runs (105 atoms): 187 to 581 s each on 16 vCPUs (AMD EPYC, Intel Xeon).", "levels of the glass in our DFT code, once with HSE06 and twice with dielectric-dependent PBE0, 6 runs (105 atoms): 316 to 490 s each on 16 vCPUs (AMD EPYC).", "melt and quench of the insulator on the channel with PET-MAD, 10 runs (224 atoms): 482 to 1,218 s each on 16 vCPUs (AMD EPYC, Intel Xeon).", "r²SCAN relaxation of the stack in our DFT code, 10 runs (224 atoms): 126 to 474 s each on 16 vCPUs (AMD EPYC, Intel Xeon)."]}